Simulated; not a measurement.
{"formula": "RbLaW2O8", "space_group": "C2/m", "property": "point defect", "of": {"defect": "Rb on La's site"}, "method": {"name": "r²SCAN supercell at one k-point, searched from several starting structures in PBEsol, relaxed in VASP, given its energies by single points in our DFT code, corrected for its size, and set against HSE06's band edges", "program": "VASP 6.6.1 for the supercells' structures, with our DFT code for their energies, our DFT code for the band edges and the permittivity, and pydefect 0.10.1 for the correction", "known_error": "This sort of defect wasn't checked systematically, but donors' levels deeper than 0.1 eV were 0.4 eV from measured ones on average, and anion vacancies' 0.6 eV, and localised holes were up to 0.8 eV too deep; formation energies were 0.5 eV off for Schottky and Frenkel pairs, nearly all in halides, and a like calculation of neutral oxygen vacancies was 0.8 eV off. All those tests but the oxygen vacancies' had VASP's energies for the supercells, and not our DFT code's. The cells weren't relaxed again in our DFT code, which would usually change the energies only slightly."}, "notes": ["Charges from +2 to −2 were calculated, in a supercell of 96 atoms whose images lie 10.9 Å apart. There, at one mean-value k-point, away from Γ, VASP relaxed 16 defect structures with PBEsol, and then, with r²SCAN, the best at each charge that the defect held. A relaxation stops, often at its first step in the second functional, once it is predicted to gain under 4 meV more in the first or 8 meV in the second, and that gain is counted. One that runs out of steps may have up to 50 meV left. The size correction (after Kumagai and Oba) uses a static permittivity of 12.3 to 14.2 by axis.", "The remaining notes are on the crystal's structure and ground state.", "In a wide-gap oxide of Ti, V, Nb, Ta, Mo or W, the gap in r²SCAN is typically 0 to 15% below the measured edge of absorption, by our tests."], "caution": "Some of these results are doubtful; see the notes after them.", "structure": {"cell": {"a": 10.39, "b": 10.941, "c": 7.682, "beta": 126.03}, "sites": [["Rb", "4i", 0.1853, 0, 0.5322], ["La", "4g", 0, 0.1973, 0], ["W", "4h", 0, 0.3369, 0.5], ["W", "4i", 0.3024, 0, 0.0672], ["O", "4i", 0.0836, 0, 0.9084], ["O", "4i", 0.4859, 0, 0.6547], ["O", "8j", 0.0438, 0.2389, 0.3571], ["O", "8j", 0.1667, 0.3745, 0.0519], ["O", "8j", 0.2154, 0.3743, 0.7307]], "relaxed_in": "r²SCAN", "starting_structure": "a measured one from the Crystallography Open Database"}, "values": {"host_band_gap_eV": 5.2, "stable_charges": null, "transition_levels": [{"charges": "0/-1", "above_valence_band_eV": null, "below_conduction_band_eV": null}, {"charges": "-1/-2", "above_valence_band_eV": null, "below_conduction_band_eV": null}], "formation_energy_with_fermi_level_at_valence_band_top_eV": {"0": null, "-1": 5.43, "-2": 6.61}, "formation_energy_with_fermi_level_in_mid_gap_eV": 1.41, "growth_for_these_energies": {"favours_the_defect": "most", "chemical_potentials_from_elements_at_0_K_eV": {"Rb": -2.86, "La": -8.64}, "in_equilibrium_with": ["O₂ gas at 1000 K and 1 bar", "solid Rb₂W₂O₇ from the Materials Project"]}, "opposite_growth": {"chemical_potentials_from_elements_at_0_K_eV": {"Rb": -1.77, "La": -4.73}, "in_equilibrium_with": ["elemental W", "solid La₂W₂O₉ (structure by analogy)", "solid La₂WO₆ from the Materials Project"], "adds_to_formation_energy_eV": 2.83}, "unpaired_electrons": {"0": null, "-1": 1, "-2": 0}}, "ground_state": {"method": "r²SCAN", "program": "our DFT code", "energy_above_hull_meV_per_atom": 0, "magnetic_order": "none"}, "notes_on_the_results": {"notes": ["Aligned by the mean electrostatic potential, HSE06's valence-band top lies 0.72 eV below r²SCAN's, and its conduction-band bottom 0.46 eV above r²SCAN's, whose gap is 4.01 eV with the supercell's settings. These values leave out spin–orbit coupling, which narrows the ground state's gap by 0.08 eV. Unless it is said below, a deep level stays put while those edges move, so its depth changes by that edge's shift.", "The formation energies and levels are from single points in our DFT code with r²SCAN, at the same k-point, on the structures that VASP relaxed: the perfect cell's and the defect's at charges of +2, +1, 0 and −2, and also as the trapped hole distorts it. The elements' energies are our DFT code's too, as the chemical potentials are. The structures, the spins, the orbitals that decide which states count and the relaxation that follows a capture are VASP's. So are r²SCAN's own gap and band edges above, and the energy by which the perfect crystal traps a carrier, which therefore compares only roughly with the energies here.", "The level (0/−1) isn't settled, since if the localised hole comes out too deep, it comes out too near the valence band. At the level (−1/−2) the hole is localised on a pair of O that were 2.73 Å apart. Its energy is taken from the orbital that it empties, in the distorted cell with that orbital filled, since r²SCAN would spread it out, and moves with the valence-band top from r²SCAN to HSE06.", "At a charge of −2, it has 8 O at 2.65 to 2.85 Å, where La had 8 O at 2.47 to 2.57 Å. At a charge of 0, it has 8 O at 2.64 to 2.78 Å, where La had 8 O at 2.47 to 2.57 Å, and 2 O atoms have moved 1.0 Å off their sites, and two O have formed a bond of 1.47 Å. At a charge of −1 the defect has the localised hole. It is shared by two O, which close from 2.73 to 2.45 Å and hold 60% and 29% of its orbital.", "The following capture's numbers are only for information, and aren't settled, since its level isn't. At a charge of −1 the defect can capture an electron from the conduction-band bottom, which frees 4.03 eV. The atoms then move, by 4.1 amu^½ Å in mass-weighted distance, and give 1.41 eV to phonons, so the emission peaks at 2.62 eV. Of that relaxation, 0.32 eV is the correction for the cell's size, mostly for the ions' polarisation beyond it. The motion and its forces are only those within the cell. By the forces that set off that motion, the phonons' mean energy is 52 meV, and so the Huang–Rhys factor is 27. That makes the band 0.64 eV wide at half its height in the cold, and 0.73 eV at 300 K. The two states' parabolas cross 1.2 eV up, which is the classical barrier to capture without light. Any error in HSE06's gap passes into these energies. Stiff modes rule the phonons' mean energy, so the Huang–Rhys factor is a lower bound. The electron is taken from its band's edge, though by this method it first traps itself in this crystal, by 0.73 eV, which would lower the zero-phonon line by as much. In our tests in GaN, this method's emission peaks were 0.15 to 0.9 eV too low.", "At a charge of +1, r²SCAN's own state would be stable. It is left out, since this method can't put a further hole's energy on the same footing as the trapped first one's, so the defect may well turn positive.", "These further numbers aren't settled. States at a charge of +2 and +1 aren't counted, since this method can't put a further, loosely held hole on the same footing as the trapped first one. With the Fermi level at (0/−1), the uncounted state at a charge of +1 lies 0.84 eV below the two that cross there. With the Fermi level at (−1/−2), the uncounted state at a charge of +1 lies 0.13 eV below the two that cross there. That leaves the list of stable charges and the levels (0/−1) and (−1/−2) unsettled.", "By this method a hole also traps itself in the perfect crystal, by 0.74 eV, so no more than the rest of its depth binds it to the defect.", "O₂ is taken as no richer than at 1000 K and 1 bar, and all else is at 0 K. With the Fermi level near enough to the conduction-band bottom its energy is below zero, so it would form until it had pushed the Fermi level back.", "The charge −1 is stable by only 0.18 eV, which is within this method's error, so it may not be stable at all. This Rb has no valence electron left to give once the defect's charge is −2, so at 0 the further holes are on the host's atoms. Only the nearest neighbours are listed, so longer bonds may be left out. In such a compound of W, HSE06's gap may be too wide as well as too narrow, and the levels' depths err with it. The edges' error also passes into the formation energies of charged states, and of those with a shallow or localised carrier.", "Another form of this crystal is 2 meV per atom lower, so this one may be unstable to a distortion that this supercell can't hold.", "With two or more holes, this defect may have a lower structure than the search found, since two O atoms can then bond, and not every pair was tried. So the values that this is likeliest to change aren't given, and the others are for the structures that were found."]}, "run_times": {"this_property": ["Our DFT code, r²SCAN single point (24 atoms, 3×3×3 k-mesh): 12 s on 4 vCPUs (Intel Xeon 6975P-C).", "Our DFT code, HSE06 single point with band energies (24 atoms, 16 k-points, bands at 4 k-points): 57 s on 16 vCPUs (AMD EPYC).", "Our DFT code, r²SCAN single point with band energies (24 atoms, 60 k-points, bands at 4 k-points): 9 s on 16 vCPUs (Intel Xeon).", "Our DFT code, r²SCAN DFPT Γ-point phonons, permittivity and Born charges with their ground state (24 atoms, 3×3×3 k-mesh, further k-points of its own for the field's response): 6 s on one H100 GPU.", "pydefect, finite-size charge corrections, 25 runs: 2 to 8 s each on 4 vCPUs, summing to 66 s.", "Our DFT code, r²SCAN single point, 6 runs (96 atoms, 1 k-point): from 40 s to 88 s (both of those: charged cell) on 4 vCPUs (Intel Xeon), summing to 6.3 min.", "Our DFT code, r²SCAN single point with band energies (24 atoms, 60 k-points, bands at 14 k-points): 27 s on 4 vCPUs (Intel Xeon).", "Its runs, timed or not, include those on the perfect crystal, and any on an element, but not those behind its hull of competing phases."]}}